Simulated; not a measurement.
{"title": "The residual resistivity of HfN (rock salt) with B on sites of N, 12.0 for each 100 of all its sites, which is 24% of its N sites", "composition, at.%": {"Hf": 50.0, "N": 38.0, "B": 12.0}, "the perfect crystal": "HfN (rock salt), Fm-3m (225)", "series": ["The residual resistivity of HfN (rock salt) with B on sites of N", "The residual resistivity of HfN (rock salt) with defects, about 12 for each 100 of all the crystal's sites", "The residual resistivity of nitrides with B on sites of N, about 12 for each 100 of all the crystal's sites"], "method": "The Kubo–Greenwood formula, summed by our own script on the levels and velocities of plane-wave PAW DFT in VASP 6.6.1, in r²SCAN, PBEsol and LDA, all on structures that PBEsol relaxed at 520 eV on 2×2×2 k-points. Each method has one self-consistent run on each cell, on 8 other inequivalent k-points, at 400 eV, with a Gaussian smearing of 0.1 eV and the PBE PAW datasets B, N and Hf_pv. The runs have no spin, and no moments were tried. A periodic cell conducts perfectly by itself, so each one's conductivity, as a mean over directions, was summed with an added scattering rate η of 0.1 to 0.5 eV (a Lorentzian's half width), and fitted to 1/(ρ + aη) + cη. The result is the cells' mean ρ, and the extrapolation is our own. The atoms are at rest, so it leaves out phonons, as well as grain boundaries, surfaces, spin–orbit coupling and localisation beyond the cell.", "structures found by": "Three supercells of different shapes each had 104 Hf and 104 N sites. In each, 25 random N atoms were replaced by B. Each cell was shaken and relaxed on the learned potential PET-MAD, and PBEsol then relaxed its atoms and its cell. The disorder is frozen in, and wasn't annealed. We didn't calculate whether the crystal would hold so much, or would hold it in this form, so a real film may instead have other defects, clusters or a second phase.", "our tests": "We compared about 680 of our results with about 3 defects for each 100 sites, in PBEsol, with the dilute limit by another method and program, which they needn't match exactly. In hosts with ample carriers, about 530 defects with no spin gave a median of 0.99 times that limit, with four fifths between 0.78 and 1.22 times, and all between 0.3 and 2.5. Another 70 weak scatterers, whose limit is under 5 µΩ·cm, gave 0.8 to 2.3 times, and 34 that were run with spin 0.2 to 1.9. In semimetals and other hosts with few carriers, 46 gave 0.1 to 3.3 times. That leaves out the cases that we call unresolved and ten whose guests lay in another place, and no larger amount was compared. The functionals share these errors, so their spread is no bound on them.", "lab check": "This method narrowly passed its lab check on crystals. r²SCAN (or PBEsol, for three with moments) was off by a factor of 1.32 on average, where our limit for passing is 1.35, against the measured residual resistivities of 21 crystals with 2 to 26% of vacancies or solutes. It gave 0.6 to 1.3 times the measured value, but 3.5 times for one nitride whose perfect crystal is unstable. It put in the right order all ten pairs that differ only in amount, and whose measured values differ by over 20%. None had interstitials or exchanged atoms, and none was of NiAl, TiN, Ru, Mo, Rh or Ir.", "results": {"r²SCAN": {"the residual resistivity, in µΩ·cm": 25.7, "the same from each cell alone, µΩ·cm": [23.0, 30.2, 24.0], "the same from η of 0.2 to 0.6 eV, µΩ·cm": 29.5, "the same for the perfect crystal, which should give zero, µΩ·cm": 0.1, "states at the Fermi level, per eV and atom": 0.23, "the perfect crystal's states there": 0.28}, "PBEsol": {"the residual resistivity, in µΩ·cm": 28.4, "the same from each cell alone, µΩ·cm": [26.4, 33.1, 25.7], "the same from η of 0.2 to 0.6 eV, µΩ·cm": 32.0, "the same for the perfect crystal, which should give zero, µΩ·cm": 0.1, "states at the Fermi level, per eV and atom": 0.25, "the perfect crystal's states there": 0.29}, "LDA": {"the residual resistivity, in µΩ·cm": 28.8, "the same from each cell alone, µΩ·cm": [27.1, 33.3, 25.9], "the same from η of 0.2 to 0.6 eV, µΩ·cm": 32.3, "the same for the perfect crystal, which should give zero, µΩ·cm": 0.1, "states at the Fermi level, per eV and atom": 0.26, "the perfect crystal's states there": 0.29}}, "the methods' range, as % of their mean": 11, "the resistivity over the number of defects for each 100 of all the sites, µΩ·cm": {"r²SCAN": 2.1, "PBEsol": 2.4, "LDA": 2.4}, "each element's rough share of the states at the Fermi level within the atoms' spheres, in r²SCAN, %": {"Hf": 78, "N": 15, "B": 7}, "the relaxed cells, in PBEsol": {"density, g/cm³": 13.4, "the perfect crystal's density, g/cm³": 14.1, "swelling over the perfect crystal with as many sites, % by volume (unsure by 0.5 points or more)": 4.7, "the largest principal strain of any cell against the perfect crystal, at equal volumes, % (unsure by up to 2 points)": 0.1, "rms move of the atoms from their sites, Å": 0.04, "shortest and typical distance from an atom of the first element to the nearest of the second, Å": {"B–B": [3.21, 3.24], "B–N": [3.16, 3.2], "B–Hf": [2.24, 2.26], "N–N": [3.09, 3.16], "N–Hf": [2.21, 2.25], "Hf–Hf": [3.16, 3.19]}}, "the first cell": {"vectors, Å": [[6.842, -9.123, 6.841], [-11.399, -6.842, -0.004], [4.556, -6.842, -11.396]], "atoms, Å": [["B", 9.12, -13.72, -2.29], ["B", 0.04, -18.27, -2.29], ["B", 0.02, -15.96, -4.57], ["B", 6.81, -11.41, -2.32], ["B", -2.3, -15.93, -2.27], ["B", -2.26, -18.25, 0.02], ["B", 2.29, -9.14, -4.56], ["B", 4.57, -6.85, -4.56], ["B", 0.01, -13.66, -2.26], ["B", 4.53, -11.4, -0.02], ["B", 4.54, -13.7, 2.28], ["B", 6.86, -11.38, 2.3], ["B", -2.3, -9.12, -4.57], ["B", 0.0, -9.12, -2.25], ["B", -6.83, -11.39, -2.28], ["B", 2.24, -11.39, 2.28], ["B", 0.0, -4.56, -2.26], ["B", 6.83, -18.23, -4.56], ["B", 9.12, -15.98, -4.57], ["B", -4.54, -6.85, -0.03], ["B", -9.13, -6.84, -0.01], ["B", -4.53, -9.15, 2.27], ["B", -2.3, -15.96, -6.85], ["B", -2.29, -13.67, -9.12], ["B", 0.02, -11.39, -9.1], ["N", -2.3, -18.26, -4.63], ["N", -2.29, -9.08, -9.13], ["N", 6.81, -15.97, -2.24], ["N", 2.31, -11.44, -6.83], ["N", 4.55, -9.14, -6.87], ["N", -4.59, -13.66, -6.81], ["N", 2.32, -13.69, -4.58], ["N", 4.55, -11.45, -4.61], ["N", -4.59, -15.96, -4.59], ["N", 2.35, -15.96, -2.27], ["N", 4.54, -13.73, -2.33], ["N", -4.53, -9.13, -6.85], ["N", 4.56, -15.99, -0.05], ["N", 6.83, -13.76, -0.02], ["N", -2.3, -11.39, -6.82], ["N", 0.0, -9.1, -6.85], ["N", 2.26, -6.87, -6.82], ["N", -6.8, -11.44, -6.85], ["N", -2.29, -13.64, -4.56], ["N", 0.0, -11.42, -4.57], ["N", -4.54, -11.41, -4.58], ["N", 2.28, -11.43, -2.3], ["N", 4.55, -9.12, -2.26], ["N", -4.58, -13.65, -2.26], ["N", 0.04, -15.94, 0.06], ["N", 2.26, -13.72, -0.02], ["N", -4.58, -15.89, 0.02], ["N", -4.61, -6.87, -4.59], ["N", -2.27, -15.9, 2.29], ["N", -0.01, -6.85, -4.59], ["N", 2.3, -4.56, -4.54], ["N", -6.82, -9.07, -4.53], ["N", -2.3, -11.39, -2.25], ["N", 2.28, -6.84, -2.24], ["N", -2.31, -13.64, 0.05], ["N", -0.05, -11.4, 0.03], ["N", 2.29, -9.08, 0.03], ["N", 4.57, -6.83, 0.04], ["N", -4.55, -11.44, 0.0], ["N", -0.06, -13.69, 2.31], ["N", 4.57, -9.06, 2.27], ["N", -4.57, -13.68, 2.27], ["N", -6.85, -6.8, -2.33], ["N", 2.23, -13.7, 4.53], ["N", 4.56, -11.4, 4.59], ["N", -4.56, -15.92, 4.54], ["N", -4.59, -9.12, -2.31], ["N", -2.3, -6.84, -2.26], ["N", -9.1, -9.11, -2.26], ["N", -2.26, -9.13, 0.03], ["N", 0.03, -6.84, 0.05], ["N", 2.29, -4.59, 0.03], ["N", -6.86, -9.14, -0.03], ["N", -2.29, -11.42, 2.28], ["N", 0.01, -9.1, 2.31], ["N", 2.3, -6.82, 2.27], ["N", -6.85, -11.45, 2.28], ["N", -2.29, -13.66, 4.55], ["N", -0.05, -11.4, 4.56], ["N", 2.28, -9.08, 4.54], ["N", 4.57, -6.85, 4.52], ["N", 0.0, -18.3, -6.87], ["N", -6.88, -4.52, -0.03], ["N", 0.01, -20.53, -4.6], ["N", -2.23, -4.59, 0.03], ["N", 0.03, -2.31, 0.05], ["N", -2.2, -6.85, 2.3], ["N", 0.04, -4.57, 2.31], ["N", -4.62, -16.0, -9.12], ["N", 2.34, -15.96, -6.83], ["N", 4.56, -13.69, -6.84], ["N", 6.82, -11.42, -6.86], ["N", 2.3, -18.24, -4.58], ["N", 4.54, -15.94, -4.55], ["N", 6.81, -13.67, -4.6], ["N", 2.32, -9.15, -9.1], ["N", 4.56, -6.91, -9.09], ["N", -4.56, -11.39, -9.1], ["N", 0.05, -13.65, -6.81], ["Hf", 6.84, -13.68, -6.85], ["Hf", 2.27, -20.52, -4.56], ["Hf", 4.57, -18.23, -4.58], ["Hf", 6.84, -15.95, -4.57], ["Hf", 9.11, -13.68, -4.59], ["Hf", 0.04, -13.69, -9.08], ["Hf", 2.29, -11.43, -9.11], ["Hf", 4.55, -9.13, -9.11], ["Hf", -2.28, -18.23, -6.85], ["Hf", 0.03, -15.96, -6.84], ["Hf", 2.29, -13.7, -6.84], ["Hf", 4.56, -11.41, -6.84], ["Hf", -0.02, -18.26, -4.59], ["Hf", 2.27, -15.98, -4.56], ["Hf", 4.57, -13.69, -4.59], ["Hf", 6.85, -11.39, -4.57], ["Hf", 0.02, -20.56, -2.3], ["Hf", 2.28, -18.26, -2.28], ["Hf", 4.58, -15.97, -2.3], ["Hf", 6.83, -13.69, -2.29], ["Hf", -4.56, -13.69, -9.1], ["Hf", -2.28, -11.39, -9.14], ["Hf", 0.02, -9.12, -9.11], ["Hf", 2.26, -6.86, -9.1], ["Hf", -4.56, -15.97, -6.84], ["Hf", -2.27, -13.66, -6.83], ["Hf", 0.01, -11.4, -6.83], ["Hf", 2.26, -9.15, -6.83], ["Hf", 4.54, -6.85, -6.83], ["Hf", -2.3, -15.95, -4.56], ["Hf", 0.0, -13.67, -4.57], ["Hf", 2.26, -11.41, -4.56], ["Hf", 4.57, -9.14, -4.55], ["Hf", -2.28, -18.25, -2.34], ["Hf", 0.04, -15.97, -2.23], ["Hf", 2.27, -13.69, -2.27], ["Hf", 4.54, -11.41, -2.31], ["Hf", 0.02, -18.25, 0.01], ["Hf", 2.29, -15.98, -0.01], ["Hf", 4.56, -13.7, -0.01], ["Hf", 6.84, -11.4, 0.0], ["Hf", -4.55, -11.4, -6.84], ["Hf", -2.26, -9.13, -6.85], ["Hf", 0.0, -6.85, -6.83], ["Hf", 2.28, -4.58, -6.83], ["Hf", -4.56, -13.68, -4.55], ["Hf", -2.27, -11.4, -4.54], ["Hf", 0.0, -9.12, -4.58], ["Hf", 2.26, -6.83, -4.53], ["Hf", -4.58, -15.94, -2.28], ["Hf", -2.31, -13.66, -2.26], ["Hf", -0.01, -11.4, -2.28], ["Hf", 2.29, -9.13, -2.25], ["Hf", 4.54, -6.85, -2.26], ["Hf", -2.28, -15.95, 0.01], ["Hf", -0.01, -13.67, 0.01], ["Hf", 2.25, -11.39, -0.03], ["Hf", 4.55, -9.14, -0.01], ["Hf", -2.26, -18.25, 2.3], ["Hf", -0.01, -15.96, 2.28], ["Hf", 2.26, -13.7, 2.27], ["Hf", 4.56, -11.37, 2.32], ["Hf", -6.85, -11.39, -4.58], ["Hf", -4.55, -9.14, -4.57], ["Hf", -2.28, -6.83, -4.55], ["Hf", 0.02, -4.58, -4.59], ["Hf", -4.56, -11.39, -2.29], ["Hf", -2.3, -9.1, -2.25], ["Hf", 0.0, -6.84, -2.28], ["Hf", 2.28, -4.56, -2.27], ["Hf", -4.56, -13.68, -0.01], ["Hf", -2.29, -11.37, 0.0], ["Hf", 0.01, -9.12, 0.01], ["Hf", 2.29, -6.85, 0.0], ["Hf", -4.56, -15.96, 2.28], ["Hf", -2.31, -13.66, 2.29], ["Hf", -0.01, -11.39, 2.29], ["Hf", 2.29, -9.11, 2.29], ["Hf", 4.55, -6.84, 2.28], ["Hf", -2.28, -15.96, 4.56], ["Hf", -0.01, -13.65, 4.58], ["Hf", 2.28, -11.39, 4.56], ["Hf", 4.55, -9.14, 4.57], ["Hf", -6.85, -9.11, -2.27], ["Hf", -4.56, -6.83, -2.29], ["Hf", -2.31, -4.55, -2.26], ["Hf", 0.0, -2.24, -2.25], ["Hf", -6.83, -11.39, 0.0], ["Hf", -4.56, -9.15, -0.02], ["Hf", -2.26, -6.86, 0.0], ["Hf", 0.01, -4.57, 0.01], ["Hf", -4.58, -11.4, 2.27], ["Hf", -2.27, -9.13, 2.29], ["Hf", 0.04, -6.85, 2.3], ["Hf", 2.31, -4.56, 2.27], ["Hf", -4.56, -13.69, 4.56], ["Hf", -2.3, -11.38, 4.56], ["Hf", 0.03, -9.14, 4.58], ["Hf", -9.11, -9.14, 0.0], ["Hf", -6.83, -6.84, -0.03], ["Hf", -4.56, -4.56, -0.03], ["Hf", -2.26, -2.31, -0.01], ["Hf", -0.01, -0.02, 0.0], ["Hf", -6.86, -9.14, 2.24]]}, "run_times": ["relaxations with the learned potential PET-MAD, and not DFT, 4 runs (208 atoms): 17 to 27 s each on 4 vCPUs (AMD EPYC, Intel Xeon).", "PBEsol relaxation, in VASP, 4 runs (208 atoms): 1,002 to 3,084 s each on 32 vCPUs (AMD EPYC, Intel Xeon).", "r²SCAN single point with optical matrix elements, in VASP, 6 runs (208 atoms): 1,180 to 2,889 s each on 32 vCPUs (AMD EPYC, Intel Xeon).", "PBEsol single point with optical matrix elements, in VASP, 6 runs (208 atoms): 1,221 to 2,688 s each on 32 vCPUs (AMD EPYC, Intel Xeon).", "LDA single point with optical matrix elements, in VASP, 6 runs (208 atoms): 1,172 to 2,368 s each on 32 vCPUs (AMD EPYC)."]}